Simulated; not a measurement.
{"material": "amorphous Al₆₁Nb₂₂Hf₁₇ oxide", "family": "amorphous high-κ oxides", "design": {"base": "Al", "second": "Nb", "second_percent": 22, "third": "Hf", "third_percent": 17, "fourth": null, "fourth_percent": 0, "nitrogen": 0}, "nominal_atomic_percent": {"Al": 21.75, "Hf": 6.06, "Nb": 7.84, "O": 64.35}, "method": "One cell of this glass, which learned potentials quenched from the melt and DFT then relaxed. One cell's values scatter about the glass's. Springs kept the hot anions from pairing. So fast a quench leaves more disorder than a real glass has, and the composition may really crystallise or unmix. VASP then calculated the cells in r²SCAN+rVV10 at one k-point, without spin. A cell counts as relaxed if no force is over 0.15 eV/Å. A learned potential proposes how the ions follow a strain or a field, and directions in which it slides are pinned. That can leave one cell's modulus a fifth too high. The moduli are Voigt's averages, an upper bound. Neighbours are counted within 1.32 times the cation's usual distance to its three nearest anions, and their means are over the cations. The mean bond length averages each kind of bond's median. The formation energy is from the elements' crystals and molecules, whose runs had their own cutoff and k-meshes, with no correction. The electrons' responses are plain r²SCAN's. The spectrum is of independent electrons on a finer mesh, with the empty bands raised by HSE06's shift. Tauc's line is fitted where α is 30,000 to 200,000 per cm, and no gap is given where it ends well below the cells' lowest transitions. The index is at 633 nm, from ε∞ in a finite field, with that spectrum's dispersion.", "check_against_measurements": {"summary": "Against measurements on dense films and bulk glasses of oxides and oxynitrides, this method's mean error, and its root-mean-square error in a change, were: density 1% low and 5% (45 cases); Young's modulus 18% low and 21% (29 cases); index 1% high and 3% (34 cases); dielectric constant κ 3% low and 37% (76 cases); Tauc gap 13% low and 23% (31 cases, and 1 with no value). Over amorphous materials of all sorts, they were 1% high and 2% for 50 bond lengths, and 1% high and 13% for 53 coordination numbers. No formation energy or thermal conductivity was compared.", "properties": {"density": {"bar": "met", "least_change_taken_as_resolved": "12%"}, "Young's modulus": {"bar": "missed, with an error in a change of 21% (23% among films), against a bar of 11% and 64% for predicting no change", "least_change_taken_as_resolved": "26%"}, "refractive index": {"bar": "missed, with an error in a change of 4.1% among films, against a bar of 3.5% and 19% for predicting no change", "least_change_taken_as_resolved": "7%"}, "dielectric constant κ": {"bar": "missed, with an error in a change of 37% (45% among films), against a bar of 15% and 90% for predicting no change", "least_change_taken_as_resolved": "57%"}, "Tauc gap": {"bar": "missed, with an error in a change of 23%, against a bar of 9% and 39% for predicting no change", "least_change_taken_as_resolved": "26%"}, "mean bond length": {"bar": "missed, with an error in a change of 2.7% among films, against a bar of 2% and 22% for predicting no change", "least_change_taken_as_resolved": "4%"}, "mean coordination number": {"bar": "missed, with an error in a change of 13% (15% among films), against a bar of 10% and 69% for predicting no change", "least_change_taken_as_resolved": "17%"}}}, "atoms_in_the_cell": {"Al": 22, "Hf": 6, "Nb": 8, "O": 65}, "density_g_per_cm3": 4.743, "youngs_modulus_gpa": 128.108, "mean_coordination": 5.028, "mean_bond_length_angstrom": 1.9, "formation_energy_ev_per_atom": -3.205, "static_dielectric_constant": 10.595, "refractive_index": 1.883, "tauc_gap_ev": 4.627, "bulk_modulus_gpa": 98.151, "shear_modulus_gpa": 49.946, "electronic_dielectric_constant": 3.443, "hse06_gap_between_levels_at_gamma_ev": 4.111, "failures": [], "structure_from_the_learned_potential": {"cubic_cell_side_angstrom": 10.66, "positions_angstrom": {"Al": [[6.838, 5.638, 2.034], [2.653, 5.968, 6.692], [1.861, 2.975, 6.033], [6.134, 2.166, 9.652], [3.569, 4.645, 4.125], [5.977, 6.34, 10.29], [5.605, 10.275, 0.811], [8.117, 9.352, 9.737], [0.375, 9.841, 2.942], [3.111, 9.651, 2.535], [4.82, 8.711, 9.191], [0.35, 4.126, 8.056], [9.502, 4.41, 5.506], [2.817, 10.639, 4.946], [10.284, 5.947, 2.814], [8.861, 3.55, 10.283], [2.249, 9.563, 10.581], [4.156, 3.635, 8.142], [6.525, 4.903, 4.613], [4.552, 7.218, 4.029], [5.152, 2.632, 5.984], [2.808, 6.435, 9.364]], "Hf": [[1.849, 9.273, 7.634], [10.482, 1.088, 8.665], [6.163, 10.272, 4.186], [2.325, 6.623, 1.68], [7.401, 4.73, 7.621], [3.923, 3.801, 0.968]], "Nb": [[10.328, 6.592, 10.061], [6.602, 7.954, 6.499], [10.389, 0.975, 5.45], [9.763, 7.927, 5.088], [0.931, 2.805, 2.984], [8.006, 8.257, 2.151], [7.37, 0.354, 7.325], [6.932, 2.421, 2.172]], "O": [[10.068, 8.269, 2.971], [1.685, 1.319, 5.214], [0.228, 6.45, 1.155], [3.547, 6.137, 5.136], [8.592, 7.545, 6.439], [0.839, 2.471, 7.446], [1.498, 9.656, 1.54], [4.507, 2.979, 9.739], [7.18, 4.143, 3.021], [6.743, 7.184, 1.005], [1.882, 7.719, 10.396], [3.66, 5.166, 2.479], [6.21, 9.349, 10.101], [5.049, 2.662, 2.175], [9.466, 4.605, 7.305], [4.149, 0.003, 3.755], [7.812, 8.57, 3.986], [9.442, 8.093, 9.47], [7.771, 4.092, 5.572], [3.845, 10.07, 0.932], [5.183, 8.212, 7.575], [7.346, 1.115, 3.362], [6.421, 6.081, 6.095], [0.314, 10.603, 6.999], [2.804, 5.286, 0.132], [3.138, 10.014, 6.482], [6.296, 1.235, 0.489], [5.048, 3.865, 4.74], [9.783, 5.951, 4.62], [3.503, 5.212, 8.12], [5.994, 0.983, 8.374], [6.275, 9.536, 2.264], [8.587, 9.437, 0.853], [5.911, 6.204, 3.496], [1.43, 4.687, 6.555], [3.312, 9.56, 9.115], [4.453, 7.14, 9.93], [3.513, 2.713, 6.743], [1.861, 9.643, 3.904], [8.648, 0.35, 9.091], [5.837, 4.878, 0.674], [10.316, 2.984, 9.487], [3.622, 7.917, 2.686], [7.498, 9.196, 8.015], [5.356, 8.448, 4.974], [0.579, 8.168, 6.077], [1.347, 6.185, 3.261], [7.231, 9.805, 5.856], [5.749, 3.58, 7.367], [0.864, 5.586, 8.987], [5.988, 1.156, 5.729], [10.438, 4.11, 2.511], [6.832, 6.195, 8.778], [1.053, 10.429, 9.467], [2.267, 3.523, 4.312], [9.889, 10.056, 4.659], [2.405, 7.339, 7.753], [2.2, 2.781, 1.641], [8.924, 1.4, 6.701], [8.408, 2.745, 1.066], [0.123, 1.056, 3.073], [9.023, 5.3, 10.21], [7.473, 3.275, 9.201], [8.535, 6.312, 2.308], [10.402, 2.96, 4.964]]}}, "structure_relaxed_by_dft": {"cubic_cell_side_angstrom": 10.647, "positions_angstrom": {"Al": [[6.848, 5.637, 2.026], [2.659, 5.932, 6.66], [1.872, 2.939, 6.007], [6.145, 2.184, 9.66], [3.536, 4.614, 4.089], [5.978, 6.355, 10.268], [5.598, 10.276, 0.829], [8.115, 9.335, 9.732], [0.401, 9.833, 2.913], [3.137, 9.598, 2.569], [4.802, 8.713, 9.192], [0.344, 4.117, 8.023], [9.483, 4.391, 5.47], [2.8, 10.615, 4.968], [10.277, 5.888, 2.789], [8.866, 3.608, 10.271], [2.253, 9.54, 10.592], [4.162, 3.61, 8.131], [6.503, 4.892, 4.602], [4.568, 7.182, 4.039], [5.147, 2.616, 5.964], [2.792, 6.402, 9.312]], "Hf": [[1.803, 9.23, 7.682], [10.456, 1.093, 8.768], [6.176, 10.237, 4.206], [2.306, 6.673, 1.67], [7.392, 4.737, 7.592], [3.92, 3.827, 0.963]], "Nb": [[10.391, 6.644, 10.022], [6.586, 7.929, 6.534], [10.334, 1.022, 5.619], [9.748, 7.913, 5.065], [0.923, 2.751, 2.912], [8.005, 8.26, 2.159], [7.316, 0.351, 7.344], [6.928, 2.422, 2.172]], "O": [[10.04, 8.301, 3.003], [1.628, 1.287, 5.199], [0.216, 6.506, 1.164], [3.543, 6.099, 5.112], [8.576, 7.524, 6.418], [0.755, 2.425, 7.374], [1.545, 9.358, 1.566], [4.518, 2.992, 9.736], [7.179, 4.145, 3.023], [6.754, 7.185, 0.997], [1.807, 7.694, 10.255], [3.663, 5.195, 2.467], [6.189, 9.335, 10.111], [5.046, 2.683, 2.176], [9.458, 4.6, 7.265], [4.153, 10.631, 3.796], [7.82, 8.591, 4.0], [9.486, 8.132, 9.418], [7.753, 4.083, 5.558], [3.831, 10.09, 0.968], [5.152, 8.25, 7.571], [7.328, 1.12, 3.378], [6.391, 6.054, 6.09], [0.24, 10.567, 7.124], [2.787, 5.315, 0.134], [3.062, 9.999, 6.517], [6.293, 1.241, 0.504], [5.024, 3.851, 4.725], [9.791, 5.927, 4.601], [3.511, 5.187, 8.092], [5.951, 0.976, 8.408], [6.28, 9.525, 2.269], [8.599, 9.411, 0.848], [5.934, 6.206, 3.487], [1.438, 4.64, 6.531], [3.29, 9.549, 9.128], [4.433, 7.135, 9.916], [3.507, 2.677, 6.738], [1.868, 9.639, 3.898], [8.617, 0.357, 9.116], [5.852, 4.888, 0.661], [10.322, 3.024, 9.475], [3.661, 7.893, 2.706], [7.485, 9.177, 8.027], [5.367, 8.414, 4.985], [0.555, 8.188, 6.09], [1.353, 6.154, 3.248], [7.234, 9.774, 5.873], [5.749, 3.563, 7.346], [0.897, 5.563, 8.946], [5.98, 1.126, 5.753], [10.417, 4.079, 2.45], [6.821, 6.235, 8.737], [1.05, 10.474, 9.59], [2.252, 3.466, 4.282], [9.942, 10.172, 4.65], [2.425, 7.318, 7.691], [2.22, 2.817, 1.593], [8.822, 1.457, 6.764], [8.384, 2.778, 1.044], [0.239, 1.012, 2.702], [9.063, 5.348, 10.172], [7.473, 3.304, 9.192], [8.534, 6.314, 2.323], [10.333, 2.91, 4.9]]}}, "run_times": ["melt and quench on the learned potential PET-MAD-S 1.6 (with VASP's single points, to correct its pressure), 6 runs (101 atoms): 3,807 to 4,363 s each on 4 vCPUs (Intel Xeon).", "r²SCAN+rVV10 relaxation in VASP, 6 runs (101 atoms): 318 to 617 s each on 16 vCPUs (AMD EPYC, Intel Xeon).", "r²SCAN response to a field in VASP, 4 runs (101 atoms): 1,730 to 1,880 s each on 16 vCPUs (AMD EPYC).", "r²SCAN+rVV10 force constants in VASP, 4 runs (101 atoms): 677 to 873 s each on 16 vCPUs (AMD EPYC, Intel Xeon).", "r²SCAN+rVV10 elastic constants in VASP, 6 runs (101 atoms): 851 to 1,179 s each on 16 vCPUs (AMD EPYC, Intel Xeon).", "HSE06 levels in VASP, 4 runs (101 atoms): 129 to 220 s each on 16 vCPUs (AMD EPYC, Intel Xeon).", "r²SCAN optical spectrum in VASP, 4 runs (101 atoms): 590 to 790 s each on 16 vCPUs (AMD EPYC)."]}